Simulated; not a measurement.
{"material": "amorphous Sb₂₄Ge₁₀Se₆₆", "family": "selector and phase-change alloys", "design": {"base": "Se", "second": "Sb", "second_percent": 24, "third": "Ge", "third_percent": 10, "fourth": null, "fourth_percent": 0}, "nominal_atomic_percent": {"Ge": 10.0, "Sb": 24.0, "Se": 66.0}, "method": "One cell of this glass, which learned potentials quenched from the melt and DFT then relaxed. One cell's values scatter about the glass's. The melts were cooled under a load, which was chosen to bring six trial glasses near their measured densities. So fast a quench leaves more disorder than a real glass has, and the composition may really crystallise or unmix. VASP then calculated the cells in r²SCAN+rVV10 at one k-point, without spin. A cell counts as relaxed if no force is over 0.15 eV/Å. A learned potential proposes how the ions follow a strain or a field, and directions in which it slides are pinned. That can leave one cell's modulus a fifth too high. The moduli are Voigt's averages, an upper bound. Neighbours are counted within 0.4 Å of the sum of their covalent radii but not across four-membered rings, and their means are over the atoms. The mean bond length averages each kind of bond's median. The formation energy is from the elements' crystals and molecules, whose runs had their own cutoff and k-meshes, with no correction. The electrons' responses are plain r²SCAN's. The spectrum is of independent electrons on a finer mesh, with the empty bands raised by HSE06's shift. Tauc's line is fitted where α is 100,000 to 400,000 per cm. The index is at 1550 nm, from that spectrum alone. The index leaves out the defects' absorption, below the Tauc gap or under 0.25 eV in r²SCAN. A nearly gapless cell's index can be a fifth from the others'.", "check_against_measurements": {"summary": "Against measurements on chalcogenide films and glasses, this method's mean error, and its root-mean-square error in a change, were: density 3% low and 4% (32 cases, and 1 with no value); Young's modulus 14% low and 20% (32 cases); index 7% high and 11% (18 cases); dielectric constant κ 4% high and 24% (8 cases, and 2 with no value); Tauc gap 22% low and 29% (27 cases). Over amorphous materials of all sorts, they were 1% high and 2% for 50 bond lengths, and 1% high and 13% for 53 coordination numbers. Between like materials the Tauc gap did no better than predicting no change. There were too few cases to judge dielectric constant κ. No formation energy or thermal conductivity was compared.", "properties": {"density": {"bar": "met", "least_change_taken_as_resolved": "10%"}, "Young's modulus": {"bar": "missed, with an error in a change of 20%, against a bar of 13% and 44% for predicting no change", "least_change_taken_as_resolved": "22%"}, "refractive index": {"bar": "missed, with an error in a change of 11%, against a bar of 3.5% and 22% for predicting no change", "least_change_taken_as_resolved": "13%"}, "mean bond length": {"bar": "missed, with an error in a change of 2.7% among films, against a bar of 2% and 22% for predicting no change", "least_change_taken_as_resolved": "4%"}, "mean coordination number": {"bar": "missed, with an error in a change of 13% (15% among films), against a bar of 10% and 69% for predicting no change", "least_change_taken_as_resolved": "17%"}}, "failed": {"Tauc gap, between like materials": "an error in a change of 29%, against a bar of 9% and 24% for predicting no change"}}, "atoms_in_the_cell": {"Ge": 10, "Sb": 24, "Se": 66}, "density_g_per_cm3": 4.856, "youngs_modulus_gpa": 18.184, "mean_coordination": 2.48, "mean_bond_length_angstrom": 2.535, "formation_energy_ev_per_atom": -0.164, "bulk_modulus_gpa": 15.559, "shear_modulus_gpa": 6.966, "failures": [], "structure_from_the_learned_potential": {"cubic_cell_side_angstrom": 14.348, "positions_angstrom": {"Ge": [[6.015, 13.188, 9.085], [3.77, 0.27, 3.663], [3.311, 9.375, 4.704], [7.596, 6.115, 7.846], [9.753, 4.493, 5.475], [1.27, 7.962, 7.902], [1.732, 2.088, 9.095], [2.703, 13.106, 10.503], [10.763, 1.17, 11.54], [8.261, 4.032, 2.426]], "Sb": [[12.015, 9.567, 2.593], [0.112, 7.498, 4.294], [2.668, 8.15, 1.468], [12.376, 7.859, 9.043], [1.58, 3.374, 14.05], [8.403, 1.011, 0.66], [4.693, 3.142, 2.09], [8.567, 9.26, 13.543], [8.671, 5.765, 11.176], [9.057, 0.074, 8.295], [5.238, 5.192, 13.168], [12.53, 8.695, 13.202], [6.964, 8.304, 4.622], [6.5, 13.091, 12.919], [3.021, 4.417, 6.934], [5.61, 11.517, 1.868], [0.99, 11.545, 14.142], [4.7, 9.393, 12.832], [0.513, 5.141, 10.748], [0.094, 13.402, 2.66], [13.494, 12.242, 7.412], [10.98, 13.945, 5.416], [13.575, 2.958, 3.987], [11.736, 1.837, 0.646]], "Se": [[13.799, 6.578, 7.245], [12.721, 11.198, 13.976], [11.772, 3.023, 12.607], [4.278, 12.306, 14.111], [11.766, 12.021, 10.877], [7.083, 3.861, 8.232], [3.929, 2.985, 8.932], [12.111, 0.214, 3.172], [8.009, 6.692, 13.487], [5.701, 8.658, 0.739], [3.108, 6.65, 8.462], [2.152, 0.571, 1.947], [9.322, 2.115, 9.91], [6.603, 0.364, 7.392], [0.754, 5.0, 4.504], [8.85, 9.264, 6.257], [9.776, 14.035, 13.097], [10.471, 9.13, 11.659], [2.773, 4.793, 1.552], [6.197, 1.214, 13.736], [7.885, 12.196, 0.65], [12.671, 0.373, 7.229], [7.002, 10.065, 11.638], [12.01, 11.55, 5.382], [9.375, 10.029, 2.828], [7.479, 7.561, 9.675], [11.92, 7.895, 4.575], [4.762, 11.319, 8.258], [5.407, 10.362, 5.208], [4.093, 7.02, 11.78], [13.79, 0.295, 0.244], [9.681, 5.654, 3.41], [12.613, 14.206, 10.754], [5.902, 13.93, 3.04], [8.375, 1.981, 3.539], [1.16, 13.393, 12.211], [0.348, 5.536, 13.289], [11.024, 7.885, 0.868], [1.711, 9.284, 13.242], [7.818, 3.121, 5.894], [6.724, 4.057, 11.318], [5.966, 6.566, 6.206], [0.82, 13.899, 5.346], [11.258, 11.463, 8.627], [8.254, 11.483, 6.137], [12.859, 3.953, 1.728], [2.514, 10.502, 2.726], [0.738, 3.235, 7.288], [4.174, 2.444, 4.578], [8.156, 12.583, 9.898], [8.841, 3.598, 0.19], [3.528, 3.36, 12.341], [0.056, 7.633, 1.706], [3.447, 7.166, 4.01], [4.728, 0.014, 10.748], [1.73, 14.083, 8.565], [9.855, 6.228, 7.107], [11.656, 3.138, 5.824], [0.281, 2.491, 10.951], [2.987, 13.021, 5.207], [0.258, 9.072, 9.76], [3.383, 10.861, 10.102], [8.785, 12.042, 3.801], [1.783, 9.882, 6.511], [12.336, 5.841, 10.678], [6.187, 5.161, 2.625]]}}, "structure_relaxed_by_dft": {"cubic_cell_side_angstrom": 14.471, "positions_angstrom": {"Ge": [[6.079, 13.164, 9.191], [3.666, 0.243, 3.649], [3.378, 9.47, 4.81], [7.589, 6.261, 8.026], [9.966, 4.629, 5.464], [1.334, 7.994, 7.966], [1.776, 1.978, 9.115], [2.726, 13.193, 10.656], [10.811, 1.138, 11.663], [8.307, 4.092, 2.439]], "Sb": [[12.074, 9.608, 2.569], [0.132, 7.538, 4.328], [2.665, 8.237, 1.625], [12.498, 7.78, 8.963], [1.592, 3.396, 13.854], [8.373, 1.06, 0.605], [4.727, 3.089, 2.103], [8.747, 9.385, 13.67], [8.972, 6.268, 11.253], [9.233, 14.23, 8.474], [5.004, 5.295, 13.548], [12.663, 8.745, 13.247], [7.034, 8.302, 4.738], [6.604, 13.201, 13.001], [2.979, 4.443, 7.012], [5.798, 11.755, 2.086], [1.098, 11.817, 14.291], [4.788, 9.499, 13.396], [0.494, 5.125, 10.687], [14.416, 13.514, 2.76], [13.487, 12.375, 7.461], [11.018, 14.032, 5.41], [13.745, 3.044, 3.9], [11.818, 1.926, 0.605]], "Se": [[14.021, 6.625, 7.146], [12.978, 11.211, 14.027], [11.826, 3.038, 12.655], [4.415, 12.228, 14.278], [11.914, 12.091, 10.935], [6.934, 4.127, 8.897], [3.968, 2.822, 8.842], [12.123, 0.337, 3.217], [7.963, 6.914, 13.532], [5.836, 8.719, 1.062], [3.13, 6.642, 8.602], [2.113, 0.404, 1.884], [9.233, 1.85, 10.068], [6.788, 0.174, 7.504], [0.914, 5.035, 4.292], [8.963, 9.26, 6.319], [9.861, 14.19, 13.34], [10.537, 9.121, 11.689], [3.027, 4.934, 1.148], [6.226, 1.243, 13.709], [7.939, 12.401, 0.696], [12.682, 0.386, 7.252], [6.8, 10.194, 11.914], [12.135, 11.696, 5.316], [9.389, 10.003, 2.853], [7.563, 7.874, 9.724], [12.035, 7.895, 4.515], [4.704, 11.37, 8.395], [5.502, 10.367, 5.356], [4.005, 7.231, 12.212], [13.809, 0.283, 0.3], [9.742, 5.744, 3.369], [12.665, 14.301, 10.888], [5.884, 14.221, 3.074], [8.596, 2.049, 3.692], [1.268, 13.67, 12.421], [0.321, 5.561, 13.237], [11.137, 7.944, 0.761], [2.003, 9.596, 13.28], [8.187, 3.08, 5.792], [7.075, 4.374, 11.251], [6.004, 6.504, 6.326], [0.746, 14.104, 5.353], [11.291, 11.529, 8.698], [8.382, 11.483, 6.226], [13.001, 4.044, 1.648], [2.547, 10.606, 2.859], [0.714, 3.201, 7.387], [3.863, 2.507, 4.469], [8.173, 12.389, 10.023], [8.821, 3.67, 0.18], [3.557, 3.661, 12.152], [0.072, 7.771, 1.679], [3.45, 7.249, 4.032], [4.796, 14.419, 10.824], [1.669, 14.088, 8.708], [9.854, 6.249, 7.217], [12.019, 3.571, 5.866], [0.388, 2.479, 11.031], [2.931, 13.21, 5.299], [0.215, 8.963, 9.844], [3.387, 10.931, 10.307], [8.826, 12.013, 3.83], [1.829, 9.936, 6.628], [12.415, 5.651, 10.445], [6.188, 5.094, 2.799]]}}, "run_times": ["melt and quench on a learned NEP in LAMMPS, and an anneal on PET-MAD-S 1.6, 6 runs (100 atoms): 649 to 1,575 s each on 4 vCPUs (AMD EPYC, Intel Xeon).", "r²SCAN+rVV10 relaxation in VASP, 6 runs (100 atoms): 1,073 to 1,925 s each on 16 vCPUs (AMD EPYC).", "r²SCAN response to a field in VASP, 4 runs (100 atoms): 1,463 to 4,115 s each on 16 vCPUs (AMD EPYC, Intel Xeon).", "r²SCAN+rVV10 force constants in VASP, 4 runs (100 atoms): 569 to 915 s each on 16 vCPUs (AMD EPYC).", "r²SCAN+rVV10 elastic constants in VASP, 6 runs (100 atoms): 575 to 1,424 s each on 16 vCPUs (AMD EPYC, Intel Xeon).", "HSE06 levels in VASP, 4 runs (100 atoms): 166 to 274 s each on 16 vCPUs (AMD EPYC, Intel Xeon).", "r²SCAN optical spectrum in VASP, 4 runs (100 atoms): 391 to 442 s each on 16 vCPUs (Intel Xeon)."]}